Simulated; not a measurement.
{"what": "The passage of one NH₃ molecule from the gas through monolayer h-BN with a four-atom hole (one N and its three neighbours) whose 6 rim atoms are replaced by O.", "series": ["Gases through monolayer h-BN with a four-atom hole (one N and its three neighbours) whose 6 rim atoms are replaced by O (the gas changes)", "NH₃ through openings in monolayer h-BN (the opening changes)"], "method": "Plane-wave PAW DFT in VASP 6.6.1, with Gaussian smearing of 0.01 eV, and a correction of the energy for the cell's dipole. Structures, and every value that names no other method, are from r²SCAN+rVV10 on Γ alone, at its own lattice constant. Structures, paths and vibrations are on quicker settings (450 eV, coarser grids and softer datasets), and the values under energies are single points at 500 eV. At each minimum and top the next lower total moment was tried too. So was the next higher, if the free guest and the empty sheet have that much, if moments were opposed, or if the gap for turning a spin was under 1.2 eV. Where a low-lying state had two or more unpaired electrons on separate atoms, one start with those opposed was tried as well. The values of HSE06+D3(BJ), rev-vdW-DF2, RPBE+D3(0) are single points at those structures, from r²SCAN+rVV10's lowest spin state and any of another total within 0.4 eV, and not their own minima or saddles. D3 is added by the library dftd3, with no three-body term. The periodic cell is neutral, with one guest, and the sheet free-standing, with no substrate or field. Spin is collinear, with no spin–orbit coupling. Energies are static, with no zero-point or thermal terms, except where they say so.", "search": "The learned potential PET-MAD-S 1.6 proposed the structures. It relaxed the gas from 36 random places and turns within the sheet, each at a fixed height and within 2.7 Å of the defect's middle, and from ten above it. From 2 of the lowest of those in which the gas and the sheet stayed whole, it pulled the gas out to both sides, which gave 2 whole ways through. r²SCAN+rVV10 followed the lowest from end to end, by our own optimiser: each image was relaxed across the path, with a spring to its proposed place, and the saddles of any highest humps were then converged with no spring. A saddle's order was tested only in the gas's own vibrations. Minima were relaxed in r²SCAN+rVV10 with every atom free and the cell fixed. No way was tried on which the gas comes out in pieces or changes atoms with the sheet, and reactions weren't searched for, so a lower route or minimum may exist.", "lab_check": "This kind missed four of its five marks against measurements, in r²SCAN+rVV10, one of them only for want of two rates. The barriers out of bilayer silica's cage for Ar, Kr and Xe are 1% under, 11% over and 22% over those that we infer from release temperatures on Ru (Zhong et al., Adv. Funct. Mater. 29, 1806583), so their rise from Ar to Xe is 57% too steep. Ten wells on graphene are 19% deeper in all than values scaled from graphite's, and neon's twice as deep. Three wells' heights are within 4%. Of twelve measured limits on rates through perfect sheets, ten are met, and for two we have no rate. We found no measured barrier for a known vacancy, boundary or hole, so those are unchecked.", "known_errors": "The search can miss a lower path or minimum. Eight random cases were searched again, harder and from another seed: seven gave the same within 2 meV, and one a top 16% higher. In cells 1.8 times as large, three cases on graphene and h-BN had tops and wells within 7%. The other functionals are at the main one's lattice constant, so part of their spread is strain. In graphene and h-BN, RPBE gains about 0.8 eV for each Å by which the sheet's bonds lengthen in all, which can be most of a low barrier, and rev-vdW-DF2 a third of that. On the chalcogenides that turns the relaxations' noise into up to 0.01 eV, or all of helium's well. ", "definitions": "Energies count from the free, relaxed gas and the empty sheet, unless they say otherwise. The path runs from above the sheet to below it. A height is that of the gas's centre of mass over the sheet's middle plane, as that lies about the opening. A well is a minimum in which the gas is whole, and none of its atoms lies within 1.2 times their covalent radii's sum of one of the sheet's. A minimum that fails that test counts as bonded, but for a noble gas's. The energy that is simply called the well's is that of the lowest before the path's first hump, or where the faces are alike, of any deeper one after its last, whose mirror image would come first. One within the opening is any between the first and last humps, and can lie outside the sheet. The contacts are the shortest, and the tightest for the atoms' covalent radii, and needn't be whole shells. An element's widening is the mean move, away from the gas and within the sheet's plane, of its atom that is nearest to the gas and any up to 0.3 Å further. A tilt is the angle of the line from its N to the mean of its H from the upward normal.", "empty_sheet": {"cell": "B33O6N29", "lattice_constant_A": 2.498, "faces_are_alike": true, "widest_straight_channel_radius_to_the_nuclei_A": 2.55, "buckling_A": 0.01, "cell_moment_muB": 0, "gap_between_the_cells_levels_at_Γ_eV": {"r²SCAN+rVV10": 5.37, "HSE06+D3(BJ)": 5.85}, "about": "It was relaxed from the lowest form that an earlier search, in our DFT code, had found from starts near the plain cut. One whose atoms have hopped to other sites could be lower.", "largest_move_as_the_opening_relaxed_A": 0.1}, "free_gas": {"bonds_A": ["N–H 1.015", "N–H 1.015", "N–H 1.015"], "moment_muB": 0}, "energies": {"top_over_the_free_gas_eV": {"r²SCAN+rVV10": 0.91, "HSE06+D3(BJ)": 1.05, "rev-vdW-DF2": 1.04, "RPBE+D3(0)": 1.17}, "well_over_the_free_gas_eV": {"r²SCAN+rVV10": -0.31, "HSE06+D3(BJ)": -0.25, "rev-vdW-DF2": -0.27, "RPBE+D3(0)": -0.28}, "top_over_the_well_eV": {"r²SCAN+rVV10": 1.23, "HSE06+D3(BJ)": 1.3, "rev-vdW-DF2": 1.31, "RPBE+D3(0)": 1.45}}, "agreement": {"top_over_the_free_gas": "The 4 functionals span 0.26 eV (29% of r²SCAN+rVV10's value), and agree on the sign.", "well_over_the_free_gas": "The 4 functionals span 0.060 eV (19% of r²SCAN+rVV10's value), and agree on the sign."}, "the_gas's_vibrations_per_cm": {"about": "Harmonic, with the sheet held still, and negative where imaginary. Those under about 100 are within the noise.", "free": [1038, 1662, 1664, 3454, 3580, 3582], "at_the_top": [317, 327, 409, 460, 472, 979, 1673, 1677, 3610, 3739, 3758], "along_the_path": -165}, "what_zero_point_energy_would_add_to_the_top_eV": 0.151, "rates": {"about": "Passages a second through one opening, from the gas at 1 bar, by harmonic transition-state theory with no tunnelling: the prefactor times exp(−top/kT). The prefactor has the ideal gas's free energy, and its vibrations and zero-point energy, free and at the top, with the sheet held still and soft or imaginary modes taken as at least 50 cm⁻¹. It counts one saddle, however many alike there are, and assumes that the opening is empty, so it's rough, by a factor of ten or more. A method whose rate would exceed that at which the gas arrives at the channel is left out.", "at_25_C": {"the_gas's_entropy_J_per_mol_K": 192, "log10_of_arrivals_per_s": 8.9, "log10_of_the_prefactor_per_s": 2.3, "log10_of_the_rate_per_s": {"r²SCAN+rVV10": -13.1, "HSE06+D3(BJ)": -15.4, "rev-vdW-DF2": -15.3, "RPBE+D3(0)": -17.5}, "spread_in_decades": 4.4}, "at_400_C": {"the_gas's_entropy_J_per_mol_K": 225, "log10_of_arrivals_per_s": 8.7, "log10_of_the_prefactor_per_s": 3.6, "log10_of_the_rate_per_s": {"r²SCAN+rVV10": -3.3, "HSE06+D3(BJ)": -4.3, "rev-vdW-DF2": -4.2, "RPBE+D3(0)": -5.2}, "spread_in_decades": 1.9}}, "well_before_the_top": {"height_A": 2.13, "from_the_axis_A": 0.6, "tilt_degrees": 117, "own_bonds_A": ["N–H 1.018", "N–H 1.017", "N–H 1.016"], "closest_contacts_A": ["H to O 2.37", "H to O 2.38", "H to O 2.48", "H to O 2.50", "N to B 3.20", "N to O 3.07"], "bader_charge_e": 0.0, "largest_move_of_a_sheet_atom_A": 0.17, "cell_moment_muB": 0, "gap_between_the_cells_levels_at_Γ_eV": {"r²SCAN+rVV10": 4.82, "HSE06+D3(BJ)": 5.53}}, "top_of_the_path": {"height_A": 0.14, "from_the_axis_A": 0.03, "tilt_degrees": 17, "own_bonds_A": ["N–H 1.000", "N–H 1.000", "N–H 1.003"], "closest_contacts_A": ["H to O 1.92", "H to O 1.94", "H to O 1.94", "H to O 1.95", "H to O 2.00", "H to O 2.01"], "bader_charge_e": -0.02, "widening_A": {"O": 0.07}, "largest_move_of_a_sheet_atom_A": 0.63, "cell_moment_muB": 0, "gap_between_the_cells_levels_at_Γ_eV": {"r²SCAN+rVV10": 3.57, "HSE06+D3(BJ)": 4.21}, "energy_of_deforming_the_sheet_alone_eV": 0.31}, "path": {"about": "In r²SCAN+rVV10 on the quicker settings, with the smearing's entropy. Here energies count from the first image, in which the gas is already near the sheet, at about -0.12 eV from the free gas. The images include the saddles that were climbed. The others are only roughly relaxed, on springs, and can lie a few per cent over those. Of two humps that mirror each other only one was climbed.", "images_height_A": [3.61, 3.08, 2.54, 2.06, 1.68, 1.32, 0.79, 0.14, -0.25, -0.8, -1.32, -1.81, -2.14, -2.54, -3.07, -3.6], "images_eV": [0.0, -0.07, -0.14, -0.15, 0.03, 0.39, 0.72, 1.01, 0.89, 0.44, 0.04, -0.14, -0.16, -0.14, -0.07, 0.0], "images_tilt_degrees": [92, 96, 96, 101, 73, 22, 12, 17, 25, 24, 33, 46, 66, 74, 78, 78], "saddles": [{"height_A": 0.14, "eV": 1.01}]}, "structures": {"about": "Cartesian positions in Å, from r²SCAN+rVV10, of the guest and then of 24 of the sheet's atoms about its way.", "cell": [[14.99, 0.0, 0.0], [-7.495, 12.982, 0.0], [0.0, 0.0, 14.0]], "empty": ["B -2.44 2.88 0.00", "O -1.20 2.25 0.00", "B 1.27 -3.55 0.00", "N 2.50 -4.32 0.00", "O 1.35 -2.17 0.00", "O 2.55 -0.08 0.00", "B 0.00 2.92 0.00", "O 1.20 2.25 0.00", "N 0.00 4.36 0.00", "B 2.53 -1.46 0.00", "N 3.77 -2.18 0.00", "B 3.71 0.67 0.00", "N 4.99 -0.01 0.00", "B 2.44 2.88 0.00", "N 3.69 2.13 0.00", "N -2.50 -4.32 0.00", "N -3.77 -2.18 0.00", "B -3.71 0.67 0.00", "O -2.55 -0.08 0.00", "N -3.69 2.13 0.00", "B -1.27 -3.55 0.00", "N 0.00 -4.26 0.00", "B -2.53 -1.46 0.00", "O -1.35 -2.17 0.00"], "well_before_the_top": ["N 0.57 -0.33 2.15", "H 0.85 0.44 1.54", "H 0.03 -0.94 1.55", "H -0.07 0.06 2.83", "B -2.44 2.88 0.05", "O -1.20 2.25 0.06", "B 1.28 -3.55 -0.08", "N 2.50 -4.32 -0.04", "O 1.35 -2.17 -0.18", "O 2.56 -0.08 -0.18", "B 0.00 2.92 0.04", "O 1.20 2.25 0.05", "N 0.00 4.36 0.02", "B 2.53 -1.46 -0.12", "N 3.77 -2.18 -0.05", "B 3.71 0.67 -0.08", "N 4.99 -0.01 -0.04", "B 2.44 2.88 0.00", "N 3.68 2.13 -0.04", "N -2.50 -4.32 0.00", "N -3.77 -2.18 0.03", "B -3.71 0.67 0.05", "O -2.55 -0.09 0.06", "N -3.68 2.13 0.05", "B -1.27 -3.55 0.00", "N 0.00 -4.25 -0.04", "B -2.53 -1.46 0.05", "O -1.35 -2.17 0.05"], "top_of_the_path": ["N 0.03 -0.04 0.24", "H 0.82 0.51 0.50", "H -0.80 0.50 0.37", "H -0.01 -0.85 0.83", "B -2.45 2.90 -0.13", "O -1.21 2.29 -0.24", "B 1.30 -3.57 0.37", "N 2.51 -4.33 0.13", "O 1.44 -2.22 0.62", "O 2.65 -0.11 0.50", "B 0.00 2.95 -0.23", "O 1.21 2.29 -0.20", "N 0.00 4.37 -0.22", "B 2.58 -1.48 0.39", "N 3.79 -2.19 0.06", "B 3.75 0.67 0.18", "N 5.01 -0.01 0.00", "B 2.45 2.89 -0.07", "N 3.69 2.13 0.06", "N -2.51 -4.33 0.11", "N -3.79 -2.19 0.00", "B -3.74 0.67 0.07", "O -2.63 -0.10 0.32", "N -3.69 2.13 -0.02", "B -1.30 -3.57 0.32", "N 0.00 -4.26 0.34", "B -2.58 -1.48 0.27", "O -1.43 -2.21 0.49"]}, "run_times": ["r²SCAN+rVV10 relaxations of the perfect sheet's unit in VASP, at eight lattice constants (2 atoms): 412 s on 8 vCPUs (AMD EPYC).", "r²SCAN+rVV10 relaxation in VASP, with any trials of other spin states, 5 runs (68 to 72 atoms): 237 to 3,486 s each on 16 vCPUs (AMD EPYC, Intel Xeon).", "r²SCAN+rVV10 relaxation in VASP, with any trials of other spin states (4 atoms): 164 s on 8 vCPUs (AMD EPYC).", "a search for resting places and paths, by the learned potential PET-MAD-S 1.6 (72 atoms): 484 s on 8 vCPUs (Intel Xeon).", "r²SCAN+rVV10 relaxation of one image across its path, in VASP, 16 runs (72 atoms): 215 to 712 s each on 16 vCPUs (AMD EPYC, Intel Xeon).", "r²SCAN+rVV10 search for a saddle in VASP, with the guest's vibrations and any trials of other spin states there (72 atoms): 1,993 s on 16 vCPUs (AMD EPYC).", "single points in VASP, with any trials of other spin states, by r²SCAN+rVV10, rev-vdW-DF2, RPBE+D3(0), 3 runs (68 to 72 atoms): 451 to 576 s each on 16 vCPUs (AMD EPYC).", "single points in VASP, with any trials of other spin states, by r²SCAN+rVV10, HSE06+D3(BJ), 3 runs (68 to 72 atoms): 270 to 384 s each on 32 vCPUs (AMD EPYC).", "single points in VASP, with any trials of other spin states, by r²SCAN+rVV10 (68 atoms): 282 s on 16 vCPUs (Intel Xeon).", "the guest's vibrations by finite differences, in r²SCAN+rVV10, in VASP (4 atoms): 1,007 s on 8 vCPUs (AMD EPYC).", "single points in VASP, with any trials of other spin states, by r²SCAN+rVV10, rev-vdW-DF2, RPBE+D3(0) (4 atoms): 170 s on 8 vCPUs (AMD EPYC).", "single points in VASP, with any trials of other spin states, by r²SCAN+rVV10, HSE06+D3(BJ) (4 atoms): 109 s on 8 vCPUs (AMD EPYC).", "single points in VASP, with any trials of other spin states, by r²SCAN+rVV10 (4 atoms): 69 s on 8 vCPUs (AMD EPYC)."]}